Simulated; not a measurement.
{"formula": "Mg17PdZn11", "space_group": "Cm", "property": "orbital make-up of the electronic states", "method": {"name": "r²SCAN, with Löwdin's projections of the states", "program": "our DFT code", "known_error": "In our tests on 61 crystals, our DFT code and VASP agreed within 0.05 eV on a centre and 1 point on a share nine times in ten, but another choice of orbitals often changes a share by 10 to 60% of itself, and typically moves a centre by 0.1 eV, or by 0.3 for an early metal's d and 0.7 for a metal's p."}, "notes": ["Our DFT code projects the states on free atoms' orbitals, made orthogonal by Löwdin's method, and our own script averages over energy, so counts and shares are approximate.", "A shell's centre is the mean energy of the middle 80% of its filled states, over all its element's atoms, and its marks are the means around their 10% and 90% points. Its count includes its share of the bonds, so a formally empty shell has one too.", "In our tests against measurement (in arXiv:1505.05245 and arXiv:2007.11150), r²SCAN put the d states of Zn and Cd 1.6 to 3.2 eV too high.", "Energies are from the Fermi level, and states are counted down to −12 eV, or −17 for Zn 3d. A shell may have gaps between its marks, so its centre is a mean and needn't be a level. Weight in a distant band can pull a mark far out, and the centre too.", "Densities of states are of both spins, and are converged to about 5%, except beside narrow peaks and in dips. Those at the Fermi level are averaged over about 0.1 eV, so beside a steep edge they take in its tail."], "caution": "Some of these results are doubtful; see the notes after them.", "values": {"filled_shells": {"Pd 4d": {"electrons_per_atom": 9.6, "centre_eV": -3.47, "lower_mark_eV": -4.4, "upper_mark_eV": -2.4}, "Zn 3d": {"electrons_per_atom": 10.0, "centre_eV": -7.66, "lower_mark_eV": -8.0, "upper_mark_eV": -7.3}}, "states_at_the_fermi_level_per_eV_per_atom": 0.3, "mean_states_per_eV_per_atom_in_ranges_from_the_fermi_level": {"−1.5 to 0 eV": 0.31, "−0.3 to 0 eV": 0.29, "0 to 0.3 eV": 0.32, "0 to 1.5 eV": 0.33}, "shares_at_the_fermi_level_percent": {"Pd 4d": 1, "Zn 3d": 1, "the rest": 98}, "states_at_the_fermi_level_per_eV_per_atom_of_its_element": {"Pd 4d": 0.11, "Zn 3d": 0.005}}, "structure": {"cell": {"a": 10.172, "b": 14.276, "c": 8.815, "beta": 125.14}, "sites": [["Mg", "2a", 0, 0, 0], ["Mg", "2a", -0.0134, 0, 0.3745], ["Mg", "2a", 0.3183, 0, 0.0593], ["Mg", "2a", 0.3291, 0, 0.7192], ["Mg", "2a", 0.7194, 0, 0.4216], ["Mg", "4b", 0.1202, 0.1992, 0.0315], ["Mg", "4b", 0.2792, 0.3611, 0.7119], ["Mg", "4b", 0.3113, 0.3009, 0.4003], ["Mg", "4b", 0.367, 0.3463, 0.1024], ["Mg", "4b", 0.4815, 0.1611, 0.3097], ["Mg", "4b", 0.4977, 0.1694, 0.7173], ["Pd", "2a", 0.6832, 0, 0.8871], ["Zn", "2a", 0.5084, 0, 0.5297], ["Zn", "4b", 0.0909, 0.4074, 0.0758], ["Zn", "4b", 0.0482, 0.0905, 0.7141], ["Zn", "4b", 0.1443, 0.182, 0.53], ["Zn", "4b", 0.2327, 0.0932, 0.3484], ["Zn", "4b", 0.3231, 0.1838, 0.8981]], "relaxed_in": "r²SCAN", "starting_structure": "a calculated one from the Alexandria database"}, "ground_state": {"method": "r²SCAN", "program": "our DFT code", "energy_above_hull_meV_per_atom": 30, "magnetic_order": "none"}, "notes_on_the_results": {"notes": ["Within 1.5 eV of the Fermi level the density of states, per eV and atom and averaged over about 0.1 eV, is highest (0.39) at −0.90 eV. Within 1.5 eV of the Fermi level it is lowest (0.24) at −0.55 eV.", "The rest of the states lies in shells that aren't named, such as most elements' outer s, or in no orbital, as between the atoms. At the Fermi level it is so large that the named shells are a poor description. Most metals' empty p shells aren't projected on, so their neighbours' counts and shares take in part of that weight.", "The remaining notes are on the crystal's structure and ground state.", "The crystal's relaxation moved far from the starting structure."]}, "run_times": {"this_property": ["Our DFT code, r²SCAN single point with density of states (29 atoms, 5×5×5 k-mesh, 9×9×9 k-mesh for the density of states): 8.3 min on 16 vCPUs (Intel Xeon)."]}}